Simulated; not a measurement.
{"formula": "BiCo2BP2O10", "space_group": "P2_1/m", "property": "magnetic ordering temperature, exchange couplings and magnons", "method": {"name": "r²SCAN+U (U = 2.3 eV on Co) fit to collinear orders' energies, with a classical Monte Carlo", "program": "The DFT code and UppASD 6.0.2", "known_error": "On oxides and fluorides with a U it was mostly too low, and came within a quarter of the measured ordering temperature for 7 of 9 in our first test but only 1 of 11 in a second, where it gave 0.1 to 2 times the measured one, and it was far too high for a ferromagnetic iodide."}, "notes": ["The couplings are from the energies of collinear orders, with the relaxed crystal held. 21 runs were made, in cells of up to 64 atoms. The k-meshes have 12 to 24 points.", "The magnons are from linear spin-wave theory without anisotropy.", "The Curie–Weiss temperature is much rougher than an ordering temperature, and can have the wrong sign where couplings compete.", "A coupling's neighbours are the number of such pairs that an atom of its first site has, on average.", "With the same couplings, quantum spins S would have mean-field and Curie–Weiss temperatures (S + 1)/S times as large as these classical ones.", "With a U the couplings and magnons may still be too strong. Classical spins order too low, which can hide that in the temperature.", "The values leave out spin–orbit coupling.", "The remaining notes are on the crystal's structure and ground state.", "In our tests on oxides, the gap in r²SCAN with a U missed measured ones by 0.5 eV on average, and was about as often too wide as too narrow.", "With spin–orbit coupling a gap in r²SCAN+U is usually too narrow, so it needn't be nearer the real one than the gap without.", "r²SCAN+U can choose the wrong magnetic order, or give one to a crystal that really has none."], "caution": "The crystal's structure or ground state is in some doubt; see the notes after the results.", "structure": {"cell": {"a": 5.064, "b": 11.292, "c": 6.441, "beta": 108.2}, "sites": [["Bi", "2e", 0.2478, 0.25, 0.0612], ["Co", "4f", 0.1453, 0.605, 0.6603], ["B", "2e", 0.4327, 0.25, 0.5145], ["P", "4f", 0.299, 0.5638, 0.214], ["O", "2e", 0.1438, 0.25, 0.3596], ["O", "2e", 0.6216, 0.25, 0.3859], ["O", "4f", 0.0959, 0.5465, 0.346], ["O", "4f", 0.145, 0.6245, 0.9954], ["O", "4f", 0.4323, 0.0524, 0.1788], ["O", "4f", 0.4569, 0.1441, 0.6554]], "relaxed_in": "r²SCAN+U (U = 2.3 eV on Co)", "starting_structure": "a measured one from the Crystallography Open Database"}, "values": {"neel_temperature_K": 8.0, "mean_field_temperature_K": 12, "curie_weiss_temperature_K": -1.9, "model_keeps_the_order": true, "magnon_bandwidth_meV": 2.8, "fastest_magnon_speed_km_per_s": 0.81, "slowest_magnon_speed_km_per_s": 0.45, "mean_spins_with_what_they_induce_μB": {"Co": 3.0}, "chief_couplings": [{"pair": "Co–Co", "distance_Å": 3.19, "neighbours": 1, "spins": "parallel", "J_meV": 0.52}, {"pair": "Co–Co", "distance_Å": 3.27, "neighbours": 1, "spins": "parallel", "J_meV": 0.64}, {"pair": "Co–Co", "distance_Å": 5.06, "neighbours": 2, "spins": "opposed", "J_meV": -0.24}, {"pair": "Co–Co", "distance_Å": 5.24, "neighbours": 1, "spins": "opposed", "J_meV": -0.61}, {"pair": "Co–Co", "distance_Å": 5.28, "neighbours": 1, "spins": "parallel", "J_meV": 0.08}, {"pair": "Co–Co", "distance_Å": 5.57, "neighbours": 1, "spins": "opposed", "J_meV": -0.58}, {"pair": "Co–Co", "distance_Å": 6.03, "neighbours": 2, "spins": "opposed", "J_meV": 0.04}, {"pair": "Co–Co", "distance_Å": 6.44, "neighbours": 2, "spins": "opposed", "J_meV": -0.08}]}, "ground_state": {"method": "r²SCAN+U", "program": "dft", "energy_above_hull_meV_per_atom": 0, "magnetic_order": "antiferromagnetic"}, "notes_on_the_results": {"notes": ["They are fitted to E = −Σ J e·e over pairs of unit vectors, so a positive J favours parallel spins. There are 13 couplings, out to 7.4 Å, which take in those of longer bonds. Of the couplings, 5 are too small to tell from none, and taken as none. The fit has no separate term for one bond within that reach. The fit misses the energies by 0.02 meV per spin, where those energies span 2.5 meV per spin.", "All of one atom's couplings add up to: Co +2.98 meV. In such a sum each counts as positive where it favours this order. In the model, parallel spins lie 1.7 meV per spin above this order, with the structure held.", "In the model this order is stable against every small turn, so no spiral, canting or other order lies lower.", "The remaining notes are on the crystal's structure and ground state.", "The ground state's band edges weren't searched for again with spin–orbit coupling, so its gap with that may be too wide."]}, "run_times": {"this_property": ["r²SCAN+U single point, 21 runs (spin-polarised): from 13 s (32 atoms, 24 k-points) to 44 s (64 atoms, 16 k-points) on 16 vCPUs (AMD EPYC), summing to 8.8 min.", "UppASD, classical Heisenberg Monte Carlo temperature scan with the model's ground state and spin waves (8 spins and 44 couplings per cell, supercells of some thousands of spins): 29 s on 16 vCPUs (AMD EPYC).", "Together these used 2.5 vCPU-hours."]}}